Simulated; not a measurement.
{"title": "A matched pair for the selective deposition of Mo: MoCl₅, with MeSO₃H as the inhibitor, on Mo(110) and on Si₃N₄", "precursor": "MoCl₅ [molybdenum pentachloride]", "inhibitor": "MeSO₃H [methanesulfonic acid]", "co-reactant": "H₂ [hydrogen]", "series": ["Selective deposition: MoCl₅ [molybdenum pentachloride], after each inhibitor, on two surfaces. The first is bare Mo(110), and the second is amorphous Si₃N₄ with 4.3 NH₂ and 4.3 NH per nm²"], "method": "Plane-wave PAW DFT, on periodic slabs. Learned potentials quenched any glass and proposed the poses and paths, and r²SCAN+rVV10 refined the lowest, so it gives the structures, bond lengths and charges. The other functionals' energies are single points on those structures, with hybrids only where the slab has a gap. A lower pose or path may exist, and only a few sorts of first reaction were searched. On a layer those were up to three sorts at what is left of the surface, and one attack on the inhibitor.", "known_errors": "Such calculations failed our test of whether they predict a measured selectivity. A kinetic rule, which we fixed beforehand, turned their energies into a call of growth on one surface, on the other, or with no selectivity. It was right for 22 of 50 published cases (44%), where always saying “no selectivity” is right for 25. Of the 25 selective cases it got 6 and had 3 backwards, and it called 9 of the other 25 selective. Where all the functionals agreed it was right for 19 of 38. On 24 further cases it got 11, as does that same guess. This tests the slabs, the energies and that rule together, and says nothing of any one energy's accuracy. The simpler comparisons of rates that are given here weren't tested themselves, and neither they nor the methods' agreement should be read as a forecast of whether or where a film grows. Each surface is one small, ideal patch, which is taken to stay as it is. A rate is that of the most reactive site that was found, however scarce, so a face with few such sites can seem as reactive as one with many. Steps, grain boundaries, dirt, later reactions, the precursor's decomposition in the gas and the growth of nuclei are left out, so a ratio of first steps' rates isn't a film's selectivity. This method's transition states missed our check against measurements: r²SCAN+rVV10 put 18 of 19, mostly of small molecules on silicon and metals, lower against the gas than experiments do, and was off by 0.38 eV on average (76% of their mean size, or 3.7 decades in a rate at 250 °C), and rev-vdW-DF2 by 0.30 eV (59%). A second check judged r²SCAN+rVV10's mean errors by pass marks that we fixed beforehand. Its measurements are mostly of small molecules, and its desorptions mostly of weakly bound ones, near 200 K. The 55 free-energy barriers to desorption from metals were 22% off, mostly too high, which passes, but is no better than guessing one value for all (rev-vdW-DF2 was 30% off, mostly too low, and misses). Without Au and Ag r²SCAN+rVV10's error is 32%, which would miss. The 31 on bare oxides and graphite were 18% off, which passes (rev-vdW-DF2 was 29% off, and misses). The 20 prefactors of desorption were 1.5 decades off, mostly too high, which only just passes, but is no better than guessing one value for all. The 16 free-energy barriers to a first reaction on metals were 26% off, mostly too low, which misses (rev-vdW-DF2 was 26% off, mostly too low, and misses). The 14 free-energy barriers to a layer's decomposition on metals were 51% off, mostly too high, which misses, and is no better than guessing one value for all (rev-vdW-DF2 was 50% off, and misses). The worst was four times too high, in a perfect layer that left its fragments no free site, and 3 more layers gave no value. The 10 chances that a precursor reacts at a collision were 4.2 decades off, too high in 8, which misses, and is no better than guessing one value for all (rev-vdW-DF2 was 4.0 decades off, too high in 8, and misses). About half of those references are our estimates from the dose that saturates a face, whereas the calculation is for its best site. The 12 chances that H₂ or CH₄ reacts at a collision with a metal were 1.6 decades off, too high in 12, which passes (rev-vdW-DF2 was 1.0 decades off, too high in 10, and passes). The 43 full layers' densities were 27% off, which misses. On metals the outcome was right for 42 of 43 molecules that react on heating, and 18 of 27 that leave whole, which misses. Another 5 of its slowest cases hadn't ended. No rate was checked for a precursor of Mo, Ru or Hf, on a native oxide, or for any precursor on a layer. The Si₃N₄ slab isn't in its lowest form. The values here count from the slab as it was prepared, unless they say otherwise.", "definitions": "Energies are electronic ones, in eV, with no zero-point term. A binding energy, a top and a reaction energy count from the surface and the molecule apart, and are negative where they lie lower. A reaction's top is its highest saddle, or what stands in for one, and its products may lie higher still. Its barrier is that top above the whole molecule's bound state, as it's given. No barrier was searched between that state and the gas or a path's start, so the desorption barrier is taken as the binding's size. A reaction's values are those of the site where its path was followed, and its product may lie lower at another. A table of the fastest reaction's rates takes each method's own fastest at each temperature. But on a layer each reaction's way in from the gas was followed too, and gives the top where it's the harder step. A layer's loss counts from the intact layer, with any co-reactant apart. It's that of one of the better-held molecules, so a weaker one may go sooner, and the last ones later. A method that has no value for it is given r²SCAN+rVV10's in the fates. Those and the uptakes are a freshly dosed layer's, before any co-reactant. A star marks what is bound to the surface, and ·H a molecule or ligand that has taken up a hydrogen.", "rates": {"about": "Rates are by transition-state theory, from each named method's energies on r²SCAN+rVV10's structures, with a value for each temperature. The spread is the range of the methods' logarithms. rev-vdW-DF2 and optB88-vdW are close kin, so their agreement shows little. Gases are ideal, with their translation, rigid rotation, symmetry number and spin. Calculated vibrations are r²SCAN+rVV10's harmonic ones, of the whole molecule and of the surface's light atoms that it engages. A small imaginary one counts as real, and any under 50 cm⁻¹ is raised to that. Vibrations from the clean face are r²SCAN+rVV10's harmonic ones for the same sort of state without the inhibitor, so they leave out any entropy that crowding takes. Estimated vibrations come from a rule of ours, which turns a gas's rigid motions into soft vibrations and is fitted to calculated ones, so their prefactors are only typical ones. On 919 calculated states, most of them outside that fit, it misses the free energy's thermal part by 12% on average (about 13-fold in a rate at 280 °C), and by far more with bulky ligands, so it's shifted to match a like calculated state where there is one. Every site is taken to cover 0.2 nm², to match the calculated one, to ignore its neighbours and to trap each molecule that strikes it while it's empty. Desorption follows from that by detailed balance. “At once” marks a constant over kT/h, about 10¹³ s⁻¹, where this theory fails and no spread is given. A reaction's rate is how fast an unreacted site is converted for good, if that were its only reaction. A product can fall back until its by-product leaves, or until a further step uses it up, which is assumed to take a second. Only the time that a site spends unreacted is counted, so a rate can exceed that step's. A reaction with no barrier, whose product lies below the bound molecule, is taken straight from the gas, with no wait as that molecule, so its rate is an upper limit. A layer's group that leaves as a molecule counts as lost only once it's in the gas. An H atom that splits off an arriving molecule on a metal is assumed not to return. The rate includes the wait for a molecule, so it can't exceed the collisions, and methods that all reach that limit may still differ on the barrier. Tunnelling, other conformers and a weakly bound molecule's free gliding are left out, so the spread isn't the whole error. These are single steps on an ideal face, and not rates of growth.", "celsius": [250, 400, 550], "pressures_Pa": {"inhibitor": 100, "co-reactant": 100}}, "surfaces": {"Mo(110)": {"is": "bare Mo(110)", "work_function_eV": {"r²SCAN+rVV10": 4.74}}, "Si₃N₄": {"is": "amorphous Si₃N₄ with 4.3 NH₂ and 4.3 NH per nm²", "note": "This is one patch of 1.2 nm² of one glass, whose sites differ from each other and from other patches'. Its top has tetrahedra that share an edge, which may be unusually reactive.", "slab's_band_edges_from_the_vacuum_eV": {"r²SCAN+rVV10": {"highest_filled": -4.53, "lowest_empty": -0.76}, "HSE06-D3(BJ)": {"highest_filled": -5.15, "lowest_empty": -0.75}}}}, "precursor_on_the_clean_surfaces": {"Mo(110)": {"cell": "1.12 nm², 64 atoms before the gas, 3×3 k-points and 510 eV", "doubts": ["Some of these results are doubtful; see the notes after them."], "whole_molecule": {"held_by": "4 bonds between its Mo and the face's Mo and 8 bonds between its Cl and the face's Mo", "shortest_distances_Å": {"its Mo to the face's Mo": 2.58, "its Cl to the face's Mo": 2.41}, "its_most_stretched_bond": "Mo–Cl, by 16%", "bader_charge_of_the_bound_molecule_e": -1.8, "binding_energy_eV": {"r²SCAN+rVV10": -6.78, "rev-vdW-DF2": -6.31, "optB88-vdW": -6.23, "spread": "0.55 eV (8%)"}, "vibrations": "calculated", "desorption": {"log10_prefactor_per_second_at_400_C": 17.4, "log10_rate_constant_per_second": {"r²SCAN+rVV10": [-46.6, -32.3, -23.3], "rev-vdW-DF2": [-42.0, -28.8, -20.4], "optB88-vdW": [-41.3, -28.2, -19.9], "spread": [5.3, 4.1, 3.4]}}}, "fastest_reaction_by_r²SCAN+rVV10_at_400_C": {"equation": "MoCl₅ → MoCl₄* + Cl*", "doubts": ["Some of these results are doubtful; see the notes after them."], "sort": "scission of its Mo–Cl bond", "bader_charge_of_the_gas's_atoms_at_its_end_e": -2.19, "reaction_energy_eV": {"r²SCAN+rVV10": -7.56, "rev-vdW-DF2": -6.98, "optB88-vdW": -6.85, "spread": "0.71 eV (9%)"}, "vibrations": "calculated", "notes_on_the_results": {"doubts": ["No barrier was found on the path to its product, so its rate is an upper limit."]}}, "notes_on_the_results": {"doubts": ["The search for poses also met a reacted state (MoCl₅ → MoCl₃* + Cl* + Cl*) at about -7.7 eV in r²SCAN+rVV10, below the bound molecule and every product on the surface that is given. No path to it is given, so the molecule may be held more firmly than these values and rates suggest."]}}, "Si₃N₄": {"cell": "1.16 nm², 105 atoms before the gas, 1×1 k-points and 510 eV", "doubts": ["Some of these results are doubtful; see the notes after them."], "whole_molecule": {"held_by": "1 bond between its Mo and the face's N and 2 hydrogen bonds between its Cl and the face's H", "shortest_distances_Å": {"its Mo to the face's N": 1.88, "its Cl to the face's H": 2.08}, "its_most_stretched_bond": "Mo–Cl, by 10%", "bader_charge_of_the_bound_molecule_e": -0.68, "binding_energy_eV": {"r²SCAN+rVV10": -2.49, "rev-vdW-DF2": -2.27, "optB88-vdW": -2.47, "HSE06-D3(BJ)": -2.83, "spread": "0.56 eV (22%)"}, "vibrations": "calculated", "desorption": {"log10_prefactor_per_second_at_400_C": 18.3, "log10_rate_constant_per_second": {"r²SCAN+rVV10": [-4.3, 0.8, 3.9], "rev-vdW-DF2": [-2.2, 2.4, 5.2], "optB88-vdW": [-4.1, 0.9, 4.1], "HSE06-D3(BJ)": [-7.5, -1.8, 1.9], "spread": [5.3, 4.2, 3.3]}}}, "fastest_reaction_by_r²SCAN+rVV10_at_400_C": {"equation": "N–H* + MoCl₅ → N–MoCl₄* + HCl", "sort": "exchange of its Cl with the face's N–H", "lengths_at_its_top_Å": {"N–H, parting": 3.25, "Mo–Cl, parting": 3.53, "Mo–N, forming": 1.92}, "vibrations": "calculated", "log10_prefactor_per_second_at_400_C": 12.4, "notes_on_the_results": {"doubts": ["At its path's end the HCl has given its proton to another atom, so its desorption energy includes its forming again."]}}, "other_reactions": [{"equation": "MoCl₅ → MoCl₅*, with new covalent bonds", "r²SCAN+rVV10": {"reaction_energy_eV": -1.59}, "notes_on_the_results": {"doubts": ["At 400 °C its product mostly falls back."]}}], "notes_on_the_results": {"doubts": ["One of the face's protons moved to, or well towards, another atom under the bound molecule. The binding includes that, and no barrier to it was searched for."]}}}, "inhibitor_on_the_clean_surfaces": {"Mo(110)": {"cell": "1.12 nm², 64 atoms before the gas, 3×3 k-points and 540 eV", "doubts": ["Some of these results are doubtful; see the notes after them."], "whole_molecule": {"held_by": "2 bonds between its O and the face's Mo", "shortest_distances_Å": {"its O to the face's Mo": 2.32}, "its_most_stretched_bond": "O–H, by 7%", "bader_charge_of_the_bound_molecule_e": -0.18, "binding_energy_eV": {"r²SCAN+rVV10": -1.19, "rev-vdW-DF2": -0.99, "optB88-vdW": -1.03, "spread": "0.20 eV (17%)"}, "vibrations": "calculated", "desorption": {"log10_prefactor_per_second_at_400_C": 17.0, "log10_rate_constant_per_second": {"r²SCAN+rVV10": [6.0, 8.5], "rev-vdW-DF2": [7.9, 11.2], "optB88-vdW": [7.5, 9.7, 11.0]}}}, "fastest_reaction_by_r²SCAN+rVV10_at_400_C": {"equation": "MeSO₃H → O₃SMe* + H*, by O–H scission", "doubts": ["Some of these results are doubtful; see the notes after them."], "sort": "scission of its O–H bond", "bader_charge_of_the_gas's_atoms_at_its_end_e": -1.27, "vibrations": "calculated", "notes_on_the_results": {"doubts": ["No barrier was found on the path to its product, so its rate is an upper limit.", "Its reaction energy is that of a lower form of the product, to which no way was calculated."]}}, "notes_on_the_results": {"doubts": ["The search for poses also met a reacted state (MeSO₃H → CH₄SO₂* + O*) at about -3.9 eV in r²SCAN+rVV10, below the bound molecule and every product on the surface that is given. No path to it is given, so the molecule may be held more firmly than these values and rates suggest."]}}, "Si₃N₄": {"cell": "1.16 nm², 105 atoms before the gas, 1×1 k-points and 540 eV", "doubts": ["Some of these results are doubtful; see the notes after them."], "whole_molecule": {"held_by": "1 hydrogen bond between its H and the face's N and 2 hydrogen bonds between its O and the face's H", "shortest_distances_Å": {"its H to the face's N": 1.52, "its O to the face's H": 2.1}, "its_most_stretched_bond": "O–H, by 11%", "bader_charge_of_the_bound_molecule_e": -0.13, "binding_energy_eV": {"r²SCAN+rVV10": -1.1, "rev-vdW-DF2": -1.0, "optB88-vdW": -1.09, "HSE06-D3(BJ)": -1.17, "ωB97M-V": -1.03, "spread": "0.17 eV (15%)"}, "vibrations": "calculated", "desorption": {"log10_prefactor_per_second_at_400_C": 17.3, "log10_rate_constant_per_second": {"r²SCAN+rVV10": [7.3, 9.6, 11.0], "rev-vdW-DF2": [8.3, 10.3, 11.6], "optB88-vdW": [7.4, 9.6, 11.0], "HSE06-D3(BJ)": [6.7, 9.1, 10.6], "ωB97M-V": [8.0, 10.1, 11.4], "spread": [1.2, 1.0]}}}, "fastest_reaction_by_r²SCAN+rVV10_at_400_C": {"equation": "NH₂* + MeSO₃H → O₃SMe* + NH₃", "sort": "condensation of its O–H with the face's N–H group", "lengths_at_its_top_Å": {"O–H, parting": 5.25, "H–N, forming": 1.02, "Si–O, forming": 1.71}, "reaction_energy_with_the_by_product_in_the_gas_eV": {"r²SCAN+rVV10": -1.02, "rev-vdW-DF2": -0.96, "optB88-vdW": -1.06, "HSE06-D3(BJ)": -1.08, "ωB97M-V": -1.06, "spread": "0.12 eV (12%)"}, "desorption_barrier_of_the_by_product_eV": {"r²SCAN+rVV10": 0.35, "rev-vdW-DF2": 0.32, "optB88-vdW": 0.38, "HSE06-D3(BJ)": 0.35, "ωB97M-V": 0.35, "spread": "0.06 eV (17%)"}, "vibrations": "calculated", "log10_prefactor_per_second_at_400_C": 12.2}, "other_reactions": [{"equation": "MeSO₃H → CH₃SO₃* + H*", "notes_on_the_results": {"doubts": ["No barrier was found.", "At 400 °C its product mostly falls back."]}}, {"equation": "MeSO₃H → O₃SMe* + H*, by O–H scission, opening one of the face's Si–N bonds", "doubts": ["Some of these results are doubtful; see the notes after them."], "notes_on_the_results": {"doubts": ["At 400 °C its product mostly falls back.", "One of its bonds parts where no saddle was located, so its saddle is that of another stage."]}}], "notes_on_the_results": {"doubts": ["One of its paths starts from a minimum at about -1.6 eV in r²SCAN+rVV10, which lies below the bound molecule but wasn't counted as whole. A molecule that settles there is held more firmly, and may face higher barriers, than is given."]}}}, "inhibitor_layers": {"Mo(110)": {"form": "a layer of CH₃SO₃ from MeSO₃H, held by O–Mo bonds (MeSO₃H → CH₃SO₃* + ½ H₂)", "molecules_in_the_cell": 9, "molecules_per_nm2": 5.9, "height_Å": 5.0, "bonds_to_the_face": {"O–Mo": {"for_each_molecule": 2.3, "mean_Å": 2.17}, "S–Mo": {"for_each_molecule": 0.4, "mean_Å": 3.03}}, "share_of_the_face_hidden_from_above": 0.99, "widest_opening_from_above_Å": 0.4, "widest_opening_with_one_missing_Å": 1.2, "energy_of_adding_the_first_eV": {"r²SCAN+rVV10": -2.76, "rev-vdW-DF2": -2.5, "optB88-vdW": -2.6, "spread": "0.26 eV (9%)"}, "loss_by_heat": {"equation": "CH₃O₃S* → CH₃O₂S* + O*", "doubts": ["An acid's layer on a metal may also decompose by C–H scission, which wasn't searched, and so may go far sooner than this.", "Some of these results are doubtful; see the notes after them."], "reaction_energy_eV": {"rev-vdW-DF2": 0.24, "optB88-vdW": 0.15}, "vibrations": "calculated and estimated", "log10_rate_of_crossing_its_top_per_molecule_per_second": {"r²SCAN+rVV10": [0.0, 3.0, 4.9], "rev-vdW-DF2": [5.5, 7.0], "optB88-vdW": [3.5, 5.7, 7.1]}, "notes_on_the_results": {"doubts": ["By r²SCAN+rVV10 at 400 °C its product mostly falls back, so its rate of crossing is an upper limit on its decomposing by this path.", "In CH₃O₃S* → CH₃O₂S* + O* nothing was followed to the gas. Its products lie where the path ended, which may be far above their lowest places. So the molecule may decompose nearly as fast as it crosses that top."]}}, "loss_by_H₂": {"equation": "CH₃O₃S* + H₂ → MeSO₃H + H*", "doubts": ["Where a top has no imaginary vibration, its softest one is taken as the reaction's.", "Some of these results are doubtful; see the notes after them."], "reaction_energy_with_the_by_product_in_the_gas_eV": {"r²SCAN+rVV10": 1.43, "rev-vdW-DF2": 1.3}, "vibrations": "calculated", "log10_rate_per_molecule_per_second": {"rev-vdW-DF2": [-5.3, -3.3, -2.1], "optB88-vdW": [-7.0, -4.0, -2.5]}, "notes_on_the_results": {"doubts": ["A stretch of its way has no located saddle, and a higher one may lie there.", "Its top has no imaginary vibration among the atoms that were moved, so it's very flat, or needs more of the face to move.", "The layer is crowded, in that its weakest molecule gains 1.3 eV less than a lone one in r²SCAN+rVV10. Any one molecule's loss can relieve that, so a fast loss may only thin the layer."]}}}, "Si₃N₄": {"form": "a layer of CH₃SO₃ from MeSO₃H, held by O–Si bonds, in place of some of the face's NH₂ (MeSO₃H + NH₂* → CH₃SO₃* + NH₃)", "molecules_in_the_cell": 4, "molecules_per_nm2": 3.4, "height_Å": 2.9, "bonds_to_the_face": {"O–Si": {"for_each_molecule": 1.0, "mean_Å": 1.69}}, "hydrogen_bonds": {"the face's N–H to its O": {"for_each_molecule": 0.8, "mean_Å": 2.13}}, "share_of_the_face_hidden_from_above": 0.76, "widest_opening_from_above_Å": 2.8, "widest_opening_with_one_missing_Å": 4.8, "face's_protons_left_in_the_cell": {"N–H": 7}, "energy_of_adding_the_first_eV": {"r²SCAN+rVV10": -1.12, "rev-vdW-DF2": -1.02, "optB88-vdW": -1.16, "HSE06-D3(BJ)": -1.19, "ωB97M-V": -1.2, "spread": "0.18 eV (16%)"}, "loss_by_heat": {"equation": "CH₃O₃S* + H* → MeSO₃H", "doubts": ["Some of these results are doubtful; see the notes after them."], "note": "In r²SCAN+rVV10 its top is crossed far faster than this, and the rate is set by the escape of what leaves.", "reaction_energy_with_the_by_product_adsorbed_eV": {"r²SCAN+rVV10": 3.18, "rev-vdW-DF2": 2.95, "optB88-vdW": 2.98, "HSE06-D3(BJ)": 3.22, "ωB97M-V": 3.24, "spread": "0.29 eV (9%)"}, "reaction_energy_with_the_by_product_in_the_gas_eV": {"r²SCAN+rVV10": 4.32, "rev-vdW-DF2": 4.01, "optB88-vdW": 4.24, "HSE06-D3(BJ)": 4.44, "ωB97M-V": 4.44, "spread": "0.43 eV (10%)"}, "vibrations": "calculated", "log10_rate_per_molecule_per_second": {"r²SCAN+rVV10": [-22.4, -13.4, -7.7], "rev-vdW-DF2": [-19.4, -11.1, -5.8], "optB88-vdW": [-21.6, -12.8, -7.2], "HSE06-D3(BJ)": [-23.6, -14.3, -8.4], "ωB97M-V": [-23.5, -14.2, -8.4], "spread": [4.2, 2.6]}, "notes_on_the_results": {"doubts": ["Another proposed path, which might be lower, came to nothing in DFT.", "The layer is crowded, in that its weakest molecule gains 0.3 eV less than a lone one in r²SCAN+rVV10. Any one molecule's loss can relieve that, so a fast loss may only thin the layer."]}}, "loss_by_H₂": {"equation": "CH₃O₃S* + H₂ → MeSO₃H + H*", "doubts": ["Some of these results are doubtful; see the notes after them."], "reaction_energy_with_the_by_product_in_the_gas_eV": {"r²SCAN+rVV10": 1.62, "optB88-vdW": 1.71, "HSE06-D3(BJ)": 1.61, "ωB97M-V": 1.69}, "vibrations": "calculated", "log10_rate_per_molecule_per_second": {"r²SCAN+rVV10": [-17.3, -12.8, -9.9], "rev-vdW-DF2": [-17.2, -12.7, -9.8], "optB88-vdW": [-18.2, -13.5, -10.5], "HSE06-D3(BJ)": [-16.9, -12.5, -9.7], "ωB97M-V": [-19.0, -14.1, -11.0], "spread": [2.1, 1.3]}, "notes_on_the_results": {"doubts": ["The layer is crowded, in that its weakest molecule gains 0.3 eV less than a lone one in r²SCAN+rVV10. Any one molecule's loss can relieve that, so a fast loss may only thin the layer."]}}}}, "precursor_on_a_full_layer": {"Mo(110)": {"note": "These take the layer as given, though r²SCAN+rVV10 doesn't show it to stay at 400 or 550 °C.", "cell": "1.54 nm², with 160 atoms in the slab and its layer, 2×2 k-points and a cutoff of 540 eV", "doubts": ["Some of these results are doubtful; see the notes after them."], "whole_molecule": {"held_by": "the charge that it has traded with the surface, with no bond or hydrogen bond, going by distances", "shortest_distances_Å": {"its Cl to an inhibitor's H": 2.56}, "height_of_its_Mo_above_the_undisturbed_layer's_highest_heavy_atom_Å": 3.1, "bader_charge_of_the_bound_molecule_e": -0.86, "binding_energy_eV": {"r²SCAN+rVV10": -2.03, "rev-vdW-DF2": -1.66, "optB88-vdW": -1.88, "spread": "0.37 eV (18%)"}, "vibrations": "estimated", "desorption": {"log10_prefactor_per_second_at_400_C": 16.8, "log10_rate_constant_per_second": {"r²SCAN+rVV10": [-1.3, 2.7, 5.3], "rev-vdW-DF2": [2.3, 5.5, 7.6], "optB88-vdW": [0.1, 3.9, 6.2], "spread": [3.6, 2.8, 2.3]}}}, "note_on_the_rates": "They take the molecule to wait as the bound ion, whose coverage isn't known.", "other_reactions": [{"equation": "MoCl₅ → MoCl₄* + Cl*", "doubts": ["Some of these results are doubtful; see the notes after them."], "r²SCAN+rVV10": {"reaction_energy_eV": -0.03}, "notes_on_the_results": {"doubts": ["At 400 °C its product mostly falls back.", "The search moved inhibitors by up to 2.5 Å across the face, and the energies include that. No barrier to those moves was calculated, so the layer may block more than this shows."]}}], "notes_on_the_results": {"doubts": ["The bound precursor is partly or wholly an ion, with no bond to the face or the layer. Such ions repel, so this binding holds only for about one to a cell, and doesn't show that they would fill the sites. No hybrid checked that transfer of charge, which semilocal functionals tend to overstate.", "The search took the layer to a lower form. Relaxed alone in r²SCAN+rVV10, it lies 0.14 eV lower for the bound precursor, and that energy counts from it. No barrier to the layer's change was calculated."]}}, "Si₃N₄": {"cell": "1.16 nm², with 125 atoms in the slab and its layer, 1×1 k-points and a cutoff of 540 eV", "doubts": ["Some of these results are doubtful; see the notes after them."], "not_searched": ["The clean face's reaction MoCl₅ → MoCl₅*, with new covalent bonds wasn't searched here."], "whole_molecule": {"held_by": "bonding of its Mo to an inhibitor's O", "shortest_distances_Å": {"its Mo to an inhibitor's O": 2.23}, "bader_charge_of_the_bound_molecule_e": -0.08, "binding_energy_eV": {"r²SCAN+rVV10": -0.82, "rev-vdW-DF2": -0.66, "optB88-vdW": -0.89, "HSE06-D3(BJ)": -0.89, "spread": "0.23 eV (28%)"}, "vibrations": "estimated", "desorption": {"log10_rate_constant_per_second": {"r²SCAN+rVV10": [11.6, "at once", "at once"], "rev-vdW-DF2": ["at once", "at once", "at once"], "optB88-vdW": [11.0, 12.8, "at once"], "HSE06-D3(BJ)": [11.0, 12.8, "at once"]}}}, "fastest_reaction_by_r²SCAN+rVV10_at_400_C": {"equation": "N–H* + MoCl₅ → N–MoCl₄* + HCl", "doubts": ["Some of these results are doubtful; see the notes after them."], "sort": "exchange of its Cl with the face's N–H", "lengths_at_its_top_Å": {"N–H, parting": 1.31, "Mo–Cl, parting": 3.5, "Mo–N, forming": 2.12}, "reaction_energy_with_the_by_product_in_the_gas_eV": {"r²SCAN+rVV10": -0.08, "rev-vdW-DF2": 0.17, "optB88-vdW": -0.06, "HSE06-D3(BJ)": -0.3, "spread": "0.47 eV"}, "desorption_barrier_of_the_by_product_eV": {"r²SCAN+rVV10": 0.36, "rev-vdW-DF2": 0.34, "optB88-vdW": 0.4, "HSE06-D3(BJ)": 0.37, "spread": "0.06 eV (17%)"}, "vibrations": "from the clean face and estimated", "log10_prefactor_per_second_at_400_C": 13.2, "notes_on_the_results": {"doubts": ["Its saddle wasn't followed down to the reactants and the products."]}}, "other_reactions": [{"equation": "[CH₃O₃S]* + MoCl₅ → Cl* + [CH₃O₃S]MoCl₄, where the inhibitor's group is in square brackets", "doubts": ["Some of these results are doubtful; see the notes after them."], "notes_on_the_results": {"doubts": ["The surface without what leaves was built afresh from the undisturbed layer, which gave a lower form than the search's own. No path to that form was searched."]}}], "notes_on_the_results": {"doubts": ["D3's coefficients for Mo switch near these structures, by a step of about 0.12 eV for each such atom, so HSE06-D3(BJ)'s values are less sure."]}}}, "precursor_on_a_layer_with_one_molecule_missing": {"Mo(110)": {"note": "These take the layer as given, though r²SCAN+rVV10 doesn't show it to stay at 400 or 550 °C.", "cell": "1.54 nm², with 152 atoms in the slab and its layer, 2×2 k-points and a cutoff of 540 eV", "doubts": ["Some of these results are doubtful; see the notes after them."], "whole_molecule": {"held_by": "the charge that it has traded with the surface, with no bond or hydrogen bond, going by distances", "shortest_distances_Å": {"its Cl to an inhibitor's H": 2.56}, "height_of_its_Mo_above_the_undisturbed_layer's_highest_heavy_atom_Å": 2.4, "bader_charge_of_the_bound_molecule_e": -0.89, "binding_energy_eV": {"r²SCAN+rVV10": -2.9, "rev-vdW-DF2": -2.42, "optB88-vdW": -2.69, "spread": "0.48 eV (17%)"}, "vibrations": "estimated", "desorption": {"log10_prefactor_per_second_at_400_C": 16.8, "log10_rate_constant_per_second": {"r²SCAN+rVV10": [-9.7, -3.7, 0.0], "rev-vdW-DF2": [-5.1, -0.2, 2.9], "optB88-vdW": [-7.7, -2.2, 1.3], "spread": [4.6, 3.5, 2.9]}}}, "note_on_the_rates": "They take the molecule to wait as the bound ion, whose coverage isn't known. An empty site's rate, which is an upper limit, has a log10 of -0.4 at 400 °C in r²SCAN+rVV10.", "other_reactions": [{"equation": "MoCl₅ → MoCl₄* + Cl*", "doubts": ["Some of these results are doubtful; see the notes after them."], "r²SCAN+rVV10": {"reaction_energy_eV": -1.57}, "notes_on_the_results": {"doubts": ["At 400 °C its product mostly falls back.", "Its saddle wasn't followed down to the reactants and the products.", "The search met a form of the layer that lies 0.31 eV below the one that it was given, and its energies count from that."]}}], "notes_on_the_results": {"doubts": ["The bound precursor is partly or wholly an ion, with no bond to the face or the layer. Such ions repel, so this binding holds only for about one to a cell, and doesn't show that they would fill the sites. No hybrid checked that transfer of charge, which semilocal functionals tend to overstate.", "The search met a form of the layer that lies 0.31 eV below the one that it was given, and its energies count from that."]}}, "Si₃N₄": {"cell": "1.16 nm², with 120 atoms in the slab and its layer, 1×1 k-points and a cutoff of 540 eV", "not_searched": ["The clean face's reaction MoCl₅ → MoCl₅*, with new covalent bonds wasn't searched here."], "whole_molecule": {"held_by": "bonding of its Mo to an inhibitor's O and hydrogen bonding of its Cl to the face's H", "shortest_distances_Å": {"its Cl to the face's H": 2.52, "its Mo to an inhibitor's O": 2.22}, "height_of_its_Mo_above_the_undisturbed_layer's_highest_heavy_atom_Å": 0.5, "bader_charge_of_the_bound_molecule_e": -0.13, "binding_energy_eV": {"r²SCAN+rVV10": -1.1, "rev-vdW-DF2": -0.91, "optB88-vdW": -1.18, "HSE06-D3(BJ)": -1.19, "spread": "0.28 eV (25%)"}, "vibrations": "estimated", "desorption": {"log10_prefactor_per_second_at_400_C": 19.1, "log10_rate_constant_per_second": {"r²SCAN+rVV10": [8.3, 10.7, 12.2], "rev-vdW-DF2": [10.1, 12.1, "at once"], "optB88-vdW": [7.6, 10.2, 11.8], "HSE06-D3(BJ)": [7.4, 11.7]}}}, "fastest_reaction_by_r²SCAN+rVV10_at_400_C": {"equation": "N–H* + MoCl₅ → N–MoCl₄* + HCl", "doubts": ["Some of these results are doubtful; see the notes after them."], "sort": "exchange of its Cl with the face's N–H", "lengths_at_its_top_Å": {"N–H, parting": 1.45, "Mo–Cl, parting": 3.39, "Mo–N, forming": 1.84}, "reaction_energy_with_the_by_product_in_the_gas_eV": {"r²SCAN+rVV10": 0.4, "rev-vdW-DF2": 0.52, "optB88-vdW": 0.31, "HSE06-D3(BJ)": 0.1, "spread": "0.42 eV (105%)"}, "desorption_barrier_of_the_by_product_eV": {"r²SCAN+rVV10": 1.17, "rev-vdW-DF2": 1.05, "optB88-vdW": 1.09, "HSE06-D3(BJ)": 1.3, "spread": "0.25 eV (21%)"}, "vibrations": "calculated and from the clean face and estimated", "log10_prefactor_per_second_at_400_C": 13.2, "notes_on_the_results": {"doubts": ["Other bonds changed too, or an inhibitor was pushed up, and the energies include that."]}}}}, "comparison": {"about": "These are calculated steps on ideal slabs, and no forecast of whether or where a film grows, even where the methods agree. A rule that we built on such steps called 22 of 50 published cases of selective deposition rightly (44%), where always saying “no selectivity” gets 25. What follows comes from the same states as the rates above. The precursor's uptake is how often an empty site gains it for at least a second. Where the bound molecule stays that long, every collision is assumed to count, less any that a calculated saddle before that state turns back. Otherwise it's the collisions times the chance of its likeliest reaction that leaves its central atom there. It has a range where a product can fall back or carry that atom off, or where the whole molecule, if it ignored its neighbours, would fill most sites but leaves within a second, as the further step that uses that state up takes a second or no time. Where r²SCAN+rVV10 has a by-product leave within that second, its calculated exit is the further step, and gives no range. By our own criterion the inhibitor stays where a lone molecule takes the layer's form within 100 s at 100 Pa, and then can't return to the gas within a second. A form that loses an H to a metal, or an acidic one to a bare metallic nitride's N or a metal's adsorbed O (whose hop to the metal is assumed), stays instead unless it's over 0.2 eV uphill in free energy, with that H adsorbed or gone as H₂ at 0.1 Pa, and always where we lack the H's energy. The layer is then taken to be complete, unless heat removes one of its molecules, or takes one over the top of a scission on a metal (other than a β hydrogen's), within a second, which may only thin it, and the precursor then has no rate. Nor has it where a form that wouldn't last crosses such a top, or loses one of two fragments other than H, sooner than it returns to the gas. Otherwise, where no form stays the surface is taken to be clean, though a few molecules may still break there, and where only another form does, whose layer wasn't calculated, the precursor has no rate. A layer is full by our own cut-off on what a further molecule gains, and a missing molecule's site is as it was before the inhibitor came. Further bonds, cross-links and reactions of a molecule's leftover ligands are left out, and only a few sorts of loss were searched. A form that has given off a by-product is assumed not to return, though on a hydroxylated oxide it might, by taking a neighbouring OH's proton.", "the_inhibitor's_fate": {"Mo(110)": {"note": "These leave out a possible way of decomposing, which wasn't searched.", "r²SCAN+rVV10": ["stays", "thins or decomposes", "thins or decomposes"], "rev-vdW-DF2": ["thins or decomposes", "thins or decomposes", "thins or decomposes"], "optB88-vdW": ["thins or decomposes", "thins or decomposes", "thins or decomposes"]}, "Si₃N₄": {"r²SCAN+rVV10": ["stays", "stays", "stays"], "rev-vdW-DF2": ["stays", "stays", "stays"], "optB88-vdW": ["stays", "stays", "stays"], "HSE06-D3(BJ)": ["stays", "stays", "stays"], "ωB97M-V": ["stays", "stays", "stays"]}}, "log10_of_the_precursor's_uptake_on_Mo(110)_over_that_on_Si₃N₄": {"without the inhibitor": {"r²SCAN+rVV10": [0.0, 0.1, 0.5], "rev-vdW-DF2": [0.0, 0.5, "0.4 to 1.4"], "optB88-vdW": [0.0, 0.0]}}, "at_400_C": {"without the inhibitor": "By r²SCAN+rVV10, on Mo(110) the precursor binds by 6.8 eV and stays, and is assumed to be taken up at every collision, which is an upper limit, as any barrier on its way in is left out. On Si₃N₄ the precursor is taken up by reacting (N–H* + MoCl₅ → N–MoCl₄* + HCl), at about 10^4 s⁻¹. On Si₃N₄ that uptake is an empty site's, but most sites hold the whole molecule, and so react at about 10^2 s⁻¹. Its calculated uptake is within tenfold on the two by all 3 methods. It's over 1 s⁻¹ on both by all 3 methods."}}, "run_times": {"about": "Measured hours of all the calculations that this pair draws on, most of which other records share. A card is a GPU.", "programs": ["dft", "dft", "PET-MAD-S 1.6.0", "simple-dftd3 1.7"], "r²SCAN+rVV10": {"core_hours": 2394.66}, "rev-vdW-DF2": {"core_hours": 272.86}, "optB88-vdW": {"core_hours": 201.06}, "HSE06-D3(BJ)": {"core_hours": 2.15, "card_hours": 0.27}, "ωB97M-V": {"core_hours": 3.42, "card_hours": 0.19}, "searches, and other runs": {"core_hours": 754.82, "card_hours": 0.28}}}